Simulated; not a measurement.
{"formula": "MnWO3F2", "space_group": "Cmcm", "property": "magnetic ground state among collinear orders", "method": {"name": "r²SCAN+U (U = 1.7 eV on Mn and 3 eV on W)", "program": "dft", "known_error": "On oxides and halides with a U in our tests, it told rightly whether a magnet has a net moment or is an antiferromagnet in 158 of 184, missed measured ordered moments by 0.3 μB on average, and gave an order to 10 of 11 that really have none. Its competing phases and elements may have used one too. Put on one zero, their energies agreed within 0.13 meV per atom in nine of ten, but about one magnetic run in fifty ended in another state."}, "notes": ["The moments are spins alone, and a site's is that within a sphere whose radius is about 0.4 of its atom's shortest bond.", "The values with spin–orbit coupling rest on a further run, with no atom moved and the spins started along c. All the others leave it out.", "In our tests on oxides of divalent Mn or Ni, the gap in r²SCAN with a U was mostly too narrow, by up to 1.8 eV."], "caution": "Some of these results are doubtful; see the notes after them.", "structure": {"cell": {"a": 3.668, "b": 10.369, "c": 9.787}, "sites": [["Mn", "4a", 0, 0, 0], ["W", "4c", 0, 0.2737, 0.25], ["O", "4c", 0, 0.8194, 0.25], ["O", "8f", 0, 0.1667, 0.112], ["F", "8f", 0, 0.4331, 0.111]], "relaxed_in": "r²SCAN+U (U = 1.7 eV on Mn and 3 eV on W)", "starting_structure": "a calculated one from the Open Quantum Materials Database"}, "values": {"magnetic_order": "antiferromagnetic", "kind_of_order_is_decided_in_this_method": true, "net_moment_μB_per_formula_unit": 0.0, "site_moments_μB": {"Mn": [4.17, -4.17]}, "with_spin_orbit": {"sizes_of_spin_moments_μB": {"Mn": 4.17}}, "without_it_on_the_same_k_points": {"sizes_of_spin_moments_μB": {"Mn": 4.17}}, "list_of_orders": [{"order": "the ground state's order (spins opposed in all of the Mn–Mn pairs at 3.67 Å, all at 4.90 Å and half at 5.50 Å)", "energy_meV_per_magnetic_atom": -4.7}, {"order": "spins opposed in all of the Mn–Mn pairs at 3.67 Å, half at 4.90 Å and half at 5.50 Å", "energy_meV_per_magnetic_atom": -3.8}, {"order": "spins opposed in all of the Mn–Mn pairs at 3.67 Å, none at 4.90 Å and half at 5.50 Å", "energy_meV_per_magnetic_atom": -2.8}, {"order": "spins opposed in none of the Mn–Mn pairs at 3.67 Å, all at 4.90 Å and none at 5.50 Å", "energy_meV_per_magnetic_atom": -2.6}, {"order": "parallel spins", "energy_meV_per_magnetic_atom": 0}]}, "ground_state": {"method": "r²SCAN+U", "program": "dft", "energy_above_hull_meV_per_atom": 0}, "notes_on_the_results": {"notes": ["By their coarse meshes of k-points, the list's energies can be several meV off.", "The crystal's relaxation began in space group P2_1/m with 14 atoms in the primitive cell, and ended within 0.03 Å of the higher symmetry of space group Cmcm.", "Spins are opposed in all of the Mn–Mn pairs at 3.67 Å and in all at 4.89 Å.", "This is the lowest state found from ten collinear starts. The list's distances and energies, per Mn, are from rougher runs with fewer k-points, on the structure relaxed from parallel spins. With the two compared states relaxed and with the full k-points, this state lies 4.8 meV per Mn below parallel spins. The list leaves out further states, from −1.9 up."]}}